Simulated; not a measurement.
{"formula": "Sr8Pd3Ag2", "space_group": "Cmmm", "property": "relaxed structure and formation energy", "method": {"name": "r²SCAN", "program": "dft", "known_error": "On alloys and other crystals with few anions or none in our tests, it missed measured formation enthalpies by 0.05 eV per atom and volumes by 1.5% on average. Its competing phases and elements may have used any of our builds. Put on one zero, their energies agreed within 0.13 meV per atom in nine of ten, but about one magnetic run in fifty ended in another state."}, "notes": ["A learned potential took the relaxation's first steps, and DFT finished it. No distortion of lower symmetry was looked for, except any that an order of spins or orbitals brings, so the crystal may be unstable against one.", "The hull is built from a list of measured and predicted phases of these elements, in the same method. Most of those were relaxed by a learned potential and then loosely by DFT, which in a few left the potential's cell as it was.", "In our tests the cohesive energies of 22 transition metals missed by 0.4 eV per atom on average, and a compound carries its elements' errors in proportion.", "The states at the Fermi level are averaged over about 0.1 eV.", "A label such as Sr1 counts that element's sites, in the structure's order.", "The formation energy is relative to fcc Sr (ferromagnetic in r²SCAN, unlike the real metal; the moments lower that metal by about 8 meV per Sr atom), fcc Pd (ferromagnetic in r²SCAN, unlike the real metal; the moments lower that metal by about 10 meV per Pd atom) and fcc Ag.", "Our list of phases has no other structure of this formula, so none was compared."], "values": {"formation_energy_eV_per_atom": -0.332, "energy_above_hull_meV_per_atom": 77, "cohesive_energy_eV_per_atom": 2.82, "band_gap_eV": 0.0, "states_at_fermi_level_per_eV_per_atom": 0.48, "unenhanced_sommerfeld_coefficient_mJ_per_K2_per_mol_of_atoms": 1.13, "density_g_per_cm3": 4.65, "volume_Å3_per_atom": 33.96, "magnetic_order": "none", "dimensions_of_bonding": 3, "is_polar": false, "nearest_neighbours_Å": {"Sr–Pd": 3.21, "Sr–Ag": 3.33}, "neighbours": {"Sr1": "2 Pd at 3.24 Å, 2 Ag at 3.33 Å and 6 Sr (1 at 3.68, 4 at 3.83 and 1 at 4.03 Å)", "Sr2": "4 Pd (2 at 3.22 and 2 at 3.25 Å), 2 Ag at 3.37 Å and 6 Sr (1 at 3.59, 4 at 3.76 and 1 at 4.03 Å)", "Sr3": "3 Pd (1 at 3.21 and 2 at 3.24 Å), 2 Ag at 3.33 and 3.39 Å and 6 Sr at 3.64 to 4.02 Å", "Pd1": "8 Sr (4 at 3.21 and 4 at 3.22 Å) [cube]", "Pd2": "8 Sr (6 at 3.24 and 2 at 3.25 Å) [cube]", "Ag": "8 Sr (4 at 3.33, 2 at 3.37 and 2 at 3.39 Å)"}, "shortest_distances_of_other_pairs_Å": {"Pd–Pd": 3.81, "Pd–Ag": 3.84}, "lowest_mixture_of_other_formulas": [{"formula": "Sr7Pd3", "space_group": "Pnma", "share_of_atoms": 0.462, "formation_energy_eV_per_atom": -0.425, "structure_is_by_analogy": true}, {"formula": "SrAg", "space_group": "Pnma", "share_of_atoms": 0.308, "formation_energy_eV_per_atom": -0.289, "structure_is_from": "the Materials Project"}, {"formula": "Sr3Pd2", "space_group": "R-3", "share_of_atoms": 0.231, "formation_energy_eV_per_atom": -0.538, "structure_is_by_analogy": true}], "energy_above_that_mixture_meV_per_atom": 77}, "structure": {"cell": {"a": 10.768, "b": 15.324, "c": 5.351}, "sites": [["Sr", "4i", 0, 0.1201, 0], ["Sr", "4i", 0, 0.3829, 0], ["Sr", "8q", 0.2453, 0.3812, 0.5], ["Pd", "2c", 0.5, 0, 0.5], ["Pd", "4g", 0.248, 0, 0], ["Ag", "4j", 0, 0.2493, 0.5]], "relaxed_in": "r²SCAN", "before_relaxation": {"source": "a calculated one from the Alexandria database", "space_group": "Cmmm", "cell": {"a": 10.834, "b": 15.443, "c": 5.384}, "sites": [["Sr", "4i", 0, 0.12, 0], ["Sr", "4i", 0, 0.383, 0], ["Sr", "8q", 0.2453, 0.3814, 0.5], ["Pd", "2c", 0.5, 0, 0.5], ["Pd", "4g", 0.2467, 0, 0], ["Ag", "4j", 0, 0.2488, 0.5]]}}, "notes_on_the_results": {"notes": ["No lower state came from starting with parallel spins."]}, "run_times": {"relaxation_and_ground_state": ["The learned potential PET-MAD, first guess at the structure, which DFT may not use (13 atoms): 12 s on 4 vCPUs (AMD EPYC).", "r²SCAN single point, 2 runs (13 atoms): 26 s (80 k-points, light settings) and 36 s (24 k-points, spin-polarised) on 4 vCPUs (Intel Xeon).", "r²SCAN single point, 3 runs (13 atoms): from 7 s (80 k-points, spin-polarised, light settings) to 25 s (224 k-points) on 16 vCPUs, summing to 44 s.", "r²SCAN relaxation (13 atoms, 96 k-points, 4 steps): 16 s on 16 vCPUs (AMD EPYC).", "r²SCAN single point with band energies (13 atoms, 120 k-points, bands at 88 k-points): 16 s on 16 vCPUs (AMD EPYC).", "Together these used 25 vCPU-minutes."]}}